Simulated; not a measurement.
{"formula": "SrSn3O4", "space_group": "P-62c", "property": "Raman spectrum", "method": {"name": "harmonic modes at Γ, from force constants, Born charges and Raman tensors by perturbation theory in r²SCAN, with Placzek's formula for a powder's areas at 532 nm and 300 K, off resonance", "program": "The DFT code, with our own scripts for the modes, their symmetries and their areas", "known_error": "In our tests on 40 insulators, half of 110 measured Raman lines were met within 1.4%, and nine in ten within 7%; none of those crystals had an imaginary mode at Γ."}, "notes": ["Strongest means of largest area. Widths aren't calculated, and a narrow line may stand taller.", "Only a few kinds of bond are examined in naming a mode's motion, so it may also stretch others.", "Polar modes are given at their transverse frequencies, with only the Raman area that is scattered within about 15 cm⁻¹ of those. Their longitudinal and oblique waves scatter at other frequencies, and are left out of the lines, the total and the shares.", "Stability away from Γ wasn't calculated.", "The values leave out spin–orbit coupling.", "The remaining notes are on the crystal's structure and ground state.", "The gap in r²SCAN is typically 20 to 30% too narrow, by our tests."], "caution": "Some of these results are doubtful; see the notes after them.", "structure": {"cell": {"a": 7.501, "c": 5.97}, "sites": [["Sr", "2c", "1/3", "2/3", 0.25], ["Sn", "6h", 0.3423, 0.1632, 0.25], ["O", "2d", "2/3", "1/3", 0.25], ["O", "6g", 0.3898, 0, 0]], "relaxed_in": "r²SCAN", "starting_structure": "a calculated one, made by putting other elements into a structure from the Materials Project or the Crystallography Open Database and relaxing it with the learned potential PET-OMat"}, "values": {"lines_allowed_by_symmetry": 18, "strongest_line_cm-1": null, "strongest_line_percent_of_area": null, "strongest_line_efficiency_1e-9_per_cm_per_sr": null, "total_efficiency_1e-9_per_cm_per_sr": null, "lines": [{"frequency_cm-1": 68, "symmetry": "E′", "area_percent_of_strongest": null, "kinetic_energy_and_motion": "Sn 52%, Sr 42%"}, {"frequency_cm-1": 69, "symmetry": "E″", "area_percent_of_strongest": null, "kinetic_energy_and_motion": "Sn 66%, O 34%"}, {"frequency_cm-1": 101, "symmetry": "E′", "area_percent_of_strongest": null, "kinetic_energy_and_motion": "Sr 70%, Sn 26%"}, {"frequency_cm-1": 104, "symmetry": "E′", "area_percent_of_strongest": null, "kinetic_energy_and_motion": "Sn 72%, Sr 25%"}, {"frequency_cm-1": 115, "symmetry": "A1′", "area_percent_of_strongest": null, "kinetic_energy_and_motion": "Sn 82%, O 18%"}, {"frequency_cm-1": 131, "symmetry": "E″", "area_percent_of_strongest": null, "kinetic_energy_and_motion": "Sn 81%, O 19%"}, {"frequency_cm-1": 133, "symmetry": "E′", "area_percent_of_strongest": null, "kinetic_energy_and_motion": "Sn 48%, Sr 39%"}, {"frequency_cm-1": 155, "symmetry": "E″", "area_percent_of_strongest": null, "kinetic_energy_and_motion": "O 70%, Sn 30%"}, {"frequency_cm-1": 157, "symmetry": "E′", "area_percent_of_strongest": null, "kinetic_energy_and_motion": "Sn 88%"}, {"frequency_cm-1": 186, "symmetry": "A1′", "area_percent_of_strongest": null, "kinetic_energy_and_motion": "Sn 97%"}, {"frequency_cm-1": 257, "symmetry": "E′", "area_percent_of_strongest": null, "kinetic_energy_and_motion": "O 89%"}, {"frequency_cm-1": 349, "symmetry": "E″", "area_percent_of_strongest": null, "kinetic_energy_and_motion": "O 82%, Sn 18%; stretches Sn–O"}, {"frequency_cm-1": 393, "symmetry": "A1′", "area_percent_of_strongest": null, "kinetic_energy_and_motion": "O 78%, Sn 22%"}, {"frequency_cm-1": 396, "symmetry": "E′", "area_percent_of_strongest": null, "kinetic_energy_and_motion": "O 79%, Sn 21%; stretches Sn–O"}, {"frequency_cm-1": 479, "symmetry": "E′", "area_percent_of_strongest": null, "kinetic_energy_and_motion": "O 95%; stretches Sn–O"}, {"frequency_cm-1": 536, "symmetry": "E″", "area_percent_of_strongest": null, "kinetic_energy_and_motion": "O 95%; stretches Sn–O"}, {"frequency_cm-1": 539, "symmetry": "E′", "area_percent_of_strongest": null, "kinetic_energy_and_motion": "O 97%; stretches Sn–O"}, {"frequency_cm-1": 648, "symmetry": "E′", "area_percent_of_strongest": null, "kinetic_energy_and_motion": "O 96%; stretches Sn–O"}], "optical_modes_by_where_symmetry_allows_them": {"Raman": "3A1′ + 5E″", "infrared": "4A2″", "Raman and infrared": "10E′", "neither Raman nor infrared": "4A1″ + 4A2′"}, "mean_electronic_permittivity": 5.77}, "ground_state": {"method": "r²SCAN", "program": "dft", "energy_above_hull_meV_per_atom": 72, "magnetic_order": "none"}, "notes_on_the_results": {"notes": ["By the unsettled areas, the line of largest area, at 393 cm⁻¹ and of symmetry A1′, has an efficiency of 1149 × 10⁻⁹ per cm and steradian, and 35% of the area of all the transverse lines. Together, they have 3248 × 10⁻⁹ per cm and steradian.", "No strongest line or area counts as a value, since the structure is unstable as calculated.", "In the vibration at 393 cm⁻¹, with the largest move of an atom taken as 0.1 Å, the first-order changes of length include +0.01 to +0.06 Å for Sn–O (2.07 to 2.11 Å long, and changing most at 2.07) and −0.03 to 0.00 Å for Sr–O (2.76 to 2.99 Å long, and changing most at 2.76).", "For the three strongest lines by the unsettled areas, the sites with at least 15% of the kinetic energy are: O2 (78%) and Sn (22%) in the A1′ line at 393 cm⁻¹; O2 (70%) and Sn (30%) in the E″ line at 155 cm⁻¹; Sn (97%) in the A1′ line at 186 cm⁻¹. An element's sites are numbered in the structure's order.", "With a least direct gap of only 2.00 eV in r²SCAN, the Raman strengths are rough, and in our test a gap of 1.2 eV gave ZnO the wrong strongest line. They grow fast as a gap narrows, so any error in the gap shows in them, and a laser of 2.33 eV that is near the real gap, or above it, gives other strengths, by resonance.", "An imaginary frequency means that in r²SCAN the crystal would distort along that vibration. Moving the atoms along the vibration at 97i cm⁻¹ would lower the space group to P31c.", "An imaginary mode, A2″ at 97i cm⁻¹, isn't Raman-active, and so isn't among the lines."]}, "run_times": {"this_property": ["r²SCAN DFPT Γ-point phonons, permittivity and Born charges with their ground state (16 atoms, 80 k-points, further k-points of its own for the field's response): 69 s on 16 vCPUs (AMD EPYC).", "r²SCAN DFPT Raman tensors and χ⁽²⁾ with their ground state (16 atoms, 36 k-points, 150-point k-mesh for the density and further k-points of its own for the field's response): 2.8 min on 16 vCPUs (AMD EPYC).", "Together these used 64 vCPU-minutes."]}}